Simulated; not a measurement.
{"material": "amorphous La₀.₈Al₀.₂O₁.₅ on InGaAs₂", "family": "amorphous insulators on silicon, germanium and other cubic channels", "design": {"channel": "InGaAs2", "host": "La", "guest": "Al", "share": 0.2, "nitrogen": 0}, "what": "one cell of amorphous La₀.₈Al₀.₂O₁.₅", "formula": "Al8La32O60", "method": "Quenched from the melt with the learned potential PET-MAD, which also gave the vibrations, and relaxed with its cell in r²SCAN (our DFT code). The gap with vibrations is from one snapshot, so its difference from the gap at rest is noisy. A gap is at Γ. It passes over one filled level for every 20 anions, and up to as many empty ones that are spread over fewer than ten atoms. The optical permittivity is from r²SCAN in VASP.", "check_against_measurements": {"summary": "This method failed its check, against internal photoemission from one group on 12 channels and photoemission from seven groups on silicon. Between channels, a change in the insulator's conduction edge over the channel's valence edge was 0.68 eV off (root mean square), where 0.5 was allowed and predicting no change gives 0.70. A change of insulator was 0.69 eV off for electrons, against 0.64, and 0.87 for holes, against 0.92. Without silica, both were about twice as far off as predicting no change. Against internal photoemission, the conduction edges of insulators other than silica lay 0.5 eV too low on silicon, on average, and 0.5 eV too high on germanium. Barriers for holes were 0.7 eV too high on average, and Al₂O₃'s and HfO₂'s on silicon 0.9 to 2.3 eV too high. Nine of the alloy channels weren't compared, SiGe among them. The channel's gap, which the barrier for electrons subtracts, is unchecked, as are the density, the permittivity and the bonds.", "properties": {}}, "caveats": ["By our own rule, a cell is partly crystallised if its cations' strongest Bragg peak is over half a perfect crystal's. Glassy ones have 0.15 to 0.4 of it, and some lie between.", "The hybrid's gaps of these glasses can miss those of real films by about 2 eV either way. Silica's is 9.9 eV against a measured 8.9 (Afanas'ev and Stesmans, 2000)."], "quench_ps": 14.1, "partly_crystallised": false, "density_g_cm3": 5.525, "optical_permittivity_zz": 3.901, "gap_ev": {"r2scan": 3.725, "hse06": 4.73, "dielectric_dependent_pbe0": 5.522, "dielectric_dependent_pbe0_with_vibrations": 5.237}, "cations": {"Al": {"anions_around": 4.0, "median_bond_angstrom": 1.772}, "La": {"anions_around": 6.469, "median_bond_angstrom": 2.479}}, "largest_force_left_ev_angstrom": 0.049, "structure_from_learned_potential": {"lattice_angstrom": [[11.835, 0.0, 0.0], [0.0, 11.835, 0.0], [0.0, 0.0, 11.835]], "sites_fractional": [["O", 0.3009, 0.7073, 0.8865], ["La", 0.063, 0.9381, 0.5591], ["La", 0.5072, 0.0139, 0.815], ["O", 0.7676, 0.2016, 0.1172], ["Al", 0.5447, 0.0272, 0.3726], ["O", 0.1147, 0.3034, 0.393], ["La", 0.9957, 0.827, 0.1066], ["Al", 0.3854, 0.4906, 0.2212], ["O", 0.4341, 0.8439, 0.7095], ["La", 0.5417, 0.7684, 0.2681], ["La", 0.5708, 0.2287, 0.587], ["O", 0.7277, 0.8437, 0.7428], ["O", 0.8668, 0.9126, 0.5415], ["O", 0.188, 0.0985, 0.5227], ["O", 0.1654, 0.159, 0.8415], ["La", 0.8611, 0.6321, 0.3089], ["O", 0.9188, 0.2564, 0.6867], ["O", 0.5882, 0.4299, 0.6279], ["La", 0.1633, 0.7, 0.3192], ["O", 0.5093, 0.1882, 0.0568], ["O", 0.9118, 0.4384, 0.2846], ["La", 0.8523, 0.7052, 0.6657], ["O", 0.3255, 0.5742, 0.6016], ["O", 0.1117, 0.9174, 0.929], ["O", 0.583, 0.4269, 0.8659], ["O", 0.7719, 0.6553, 0.4978], ["O", 0.0069, 0.9796, 0.7539], ["O", 0.2739, 0.1632, 0.3009], ["O", 0.4959, 0.8371, 0.9277], ["La", 0.1268, 0.5737, 0.6763], ["La", 0.2843, 0.9606, 0.3269], ["La", 0.3302, 0.2275, 0.9611], ["O", 0.6303, 0.0484, 0.6431], ["O", 0.977, 0.7924, 0.3068], ["O", 0.4259, 0.1986, 0.7767], ["O", 0.0991, 0.5537, 0.4624], ["La", 0.2327, 0.5424, 0.9846], ["O", 0.85, 0.387, 0.9108], ["La", 0.7507, 0.31, 0.2974], ["La", 0.6483, 0.0335, 0.1198], ["O", 0.6663, 0.5972, 0.2701], ["O", 0.2804, 0.3947, 0.8638], ["O", 0.1466, 0.3737, 0.6379], ["La", 0.615, 0.5345, 0.4658], ["Al", 0.0286, 0.8435, 0.823], ["O", 0.6681, 0.9437, 0.3597], ["La", 0.968, 0.3731, 0.5153], ["La", 0.2537, 0.2092, 0.6667], ["Al", 0.4335, 0.749, 0.8253], ["O", 0.7559, 0.5989, 0.8113], ["La", 0.9025, 0.57, 0.9739], ["La", 0.9504, 0.1581, 0.1217], ["O", 0.0725, 0.04, 0.3461], ["La", 0.0955, 0.4154, 0.2153], ["O", 0.9513, 0.125, 0.9226], ["O", 0.3881, 0.3133, 0.5717], ["La", 0.6659, 0.2871, 0.9719], ["La", 0.3047, 0.8719, 0.013], ["O", 0.3509, 0.033, 0.944], ["O", 0.9254, 0.7738, 0.9019], ["O", 0.2569, 0.5303, 0.2822], ["O", 0.8753, 0.9761, 0.144], ["La", 0.6518, 0.874, 0.5608], ["La", 0.4282, 0.4481, 0.7364], ["O", 0.4719, 0.014, 0.2415], ["O", 0.6399, 0.8476, 0.1201], ["Al", 0.151, 0.16, 0.389], ["O", 0.1912, 0.8592, 0.1734], ["La", 0.2736, 0.4352, 0.4639], ["Al", 0.6101, 0.5412, 0.1405], ["La", 0.7705, 0.4035, 0.7181], ["Al", 0.6252, 0.5658, 0.876], ["La", 0.3717, 0.7675, 0.5397], ["La", 0.8725, 0.9785, 0.3483], ["O", 0.7597, 0.3708, 0.4893], ["O", 0.9369, 0.5163, 0.6562], ["O", 0.0865, 0.5949, 0.1181], ["O", 0.3564, 0.7702, 0.3247], ["La", 0.0303, 0.323, 0.8478], ["O", 0.5454, 0.7182, 0.4696], ["O", 0.6899, 0.2309, 0.7665], ["La", 0.708, 0.8065, 0.943], ["O", 0.6807, 0.0179, 0.9224], ["O", 0.0559, 0.7663, 0.6993], ["O", 0.8591, 0.6892, 0.1202], ["O", 0.3356, 0.3853, 0.1242], ["Al", 0.0689, 0.0529, 0.8701], ["O", 0.5796, 0.1735, 0.381], ["O", 0.0761, 0.3126, 0.0541], ["O", 0.0748, 0.5284, 0.872], ["O", 0.1952, 0.8328, 0.473], ["La", 0.444, 0.241, 0.2376], ["O", 0.5142, 0.6296, 0.8022], ["O", 0.6287, 0.3952, 0.146], ["La", 0.8071, 0.0787, 0.7565], ["O", 0.6604, 0.603, 0.0142], ["O", 0.468, 0.5931, 0.155], ["O", 0.457, 0.9582, 0.4695], ["O", 0.8773, 0.1724, 0.3191], ["O", 0.4523, 0.426, 0.3398]]}, "structure_after_r2scan": {"lattice_angstrom": [[11.997, -0.388, 0.227], [-0.388, 11.926, 0.146], [0.227, 0.146, 11.826]], "sites_fractional": [["O", 0.3045, 0.6984, 0.8707], ["La", 0.0648, 0.9356, 0.5521], ["La", 0.5104, 0.0293, 0.8225], ["O", 0.7582, 0.1974, 0.1218], ["Al", 0.5458, 0.0315, 0.3738], ["O", 0.122, 0.2992, 0.3958], ["La", 0.9918, 0.8236, 0.1084], ["Al", 0.3854, 0.4849, 0.2147], ["O", 0.4569, 0.8418, 0.7031], ["La", 0.542, 0.7627, 0.2655], ["La", 0.5707, 0.237, 0.5913], ["O", 0.728, 0.8396, 0.7351], ["O", 0.8688, 0.8972, 0.5334], ["O", 0.1872, 0.1056, 0.533], ["O", 0.1639, 0.1638, 0.8452], ["La", 0.8635, 0.6216, 0.3175], ["O", 0.9151, 0.2599, 0.6903], ["O", 0.5935, 0.4406, 0.6356], ["La", 0.1685, 0.6942, 0.3102], ["O", 0.5118, 0.1858, 0.0462], ["O", 0.9161, 0.4314, 0.3099], ["La", 0.8457, 0.7063, 0.6549], ["O", 0.3273, 0.5811, 0.5991], ["O", 0.0992, 0.92, 0.9214], ["O", 0.5656, 0.4252, 0.8752], ["O", 0.7654, 0.6328, 0.4998], ["O", 0.0002, 0.9837, 0.7485], ["O", 0.2803, 0.1598, 0.3048], ["O", 0.482, 0.849, 0.9298], ["La", 0.1239, 0.5837, 0.6694], ["La", 0.287, 0.9604, 0.3167], ["La", 0.3364, 0.2323, 0.957], ["O", 0.6311, 0.0556, 0.644], ["O", 0.9783, 0.7856, 0.3061], ["O", 0.4248, 0.197, 0.7677], ["O", 0.1071, 0.5525, 0.4597], ["La", 0.2287, 0.5371, 0.979], ["O", 0.8522, 0.3877, 0.9105], ["La", 0.7552, 0.294, 0.3127], ["La", 0.6429, 0.0296, 0.1134], ["O", 0.6684, 0.5987, 0.2761], ["O", 0.2803, 0.3925, 0.8569], ["O", 0.1415, 0.3792, 0.6422], ["La", 0.5975, 0.5377, 0.4654], ["Al", 0.0126, 0.8486, 0.8186], ["O", 0.667, 0.9551, 0.3596], ["La", 0.9744, 0.3698, 0.5183], ["La", 0.2549, 0.2187, 0.6699], ["Al", 0.4415, 0.7532, 0.8254], ["O", 0.7555, 0.5908, 0.8079], ["La", 0.8976, 0.5735, 0.9629], ["La", 0.9411, 0.162, 0.1112], ["O", 0.0748, 0.0356, 0.3623], ["La", 0.0911, 0.4138, 0.22], ["O", 0.9477, 0.1268, 0.9147], ["O", 0.3916, 0.336, 0.5766], ["La", 0.668, 0.3024, 0.9818], ["La", 0.2857, 0.8692, 0.9933], ["O", 0.3433, 0.0369, 0.9428], ["O", 0.9089, 0.7774, 0.9041], ["O", 0.2592, 0.5251, 0.2737], ["O", 0.8883, 0.9737, 0.1456], ["La", 0.6419, 0.8822, 0.5692], ["La", 0.4285, 0.4662, 0.7349], ["O", 0.4779, 0.0211, 0.2426], ["O", 0.6464, 0.8425, 0.1156], ["Al", 0.1578, 0.1581, 0.3948], ["O", 0.1934, 0.8618, 0.1679], ["La", 0.2743, 0.4396, 0.4633], ["Al", 0.6175, 0.5351, 0.1518], ["La", 0.7699, 0.4052, 0.7158], ["Al", 0.6268, 0.559, 0.8837], ["La", 0.3691, 0.7769, 0.5367], ["La", 0.874, 0.973, 0.3457], ["O", 0.7497, 0.3349, 0.5073], ["O", 0.938, 0.5186, 0.649], ["O", 0.1046, 0.596, 0.1215], ["O", 0.357, 0.7702, 0.3194], ["La", 0.0324, 0.3272, 0.844], ["O", 0.542, 0.7198, 0.4693], ["O", 0.6835, 0.2307, 0.7818], ["La", 0.695, 0.805, 0.9293], ["O", 0.684, 0.009, 0.9175], ["O", 0.0453, 0.7686, 0.7007], ["O", 0.8747, 0.6655, 0.1276], ["O", 0.3446, 0.3786, 0.1187], ["Al", 0.0617, 0.0555, 0.8638], ["O", 0.5762, 0.1787, 0.3861], ["O", 0.0727, 0.3223, 0.0549], ["O", 0.0758, 0.5299, 0.867], ["O", 0.1964, 0.8316, 0.4697], ["La", 0.4532, 0.2443, 0.2352], ["O", 0.5312, 0.6448, 0.8257], ["O", 0.6282, 0.3889, 0.1675], ["La", 0.8072, 0.0917, 0.7578], ["O", 0.6765, 0.5841, 0.0187], ["O", 0.4809, 0.5889, 0.1567], ["O", 0.4525, 0.9586, 0.4697], ["O", 0.8866, 0.1688, 0.3103], ["O", 0.4438, 0.4243, 0.3363]]}, "run_times": ["r²SCAN and HSE06 on the channel's crystal in our DFT code (8 atoms): 279 s on 16 vCPUs (AMD EPYC).", "melt, quench and vibrations of the glass with PET-MAD, 6 runs (100 atoms): 1,351 to 2,062 s each on 4 vCPUs (AMD EPYC).", "r²SCAN relaxation of the glass in our DFT code, 6 runs (100 atoms): 191 to 629 s each on 16 vCPUs (AMD EPYC, Intel Xeon).", "levels of the glass in our DFT code, once with HSE06 and twice with dielectric-dependent PBE0, 6 runs (100 atoms): 270 to 634 s each on 16 vCPUs (AMD EPYC, Intel Xeon).", "melt and quench of the insulator on the channel with PET-MAD, 10 runs (235 atoms): 1,203 to 5,766 s each on 16 vCPUs (AMD EPYC).", "r²SCAN relaxation of the stack in our DFT code, 10 runs (235 atoms): 320 to 634 s each on 16 vCPUs (AMD EPYC, Intel Xeon)."]}